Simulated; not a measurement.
{"material": "Zn", "space_group": "P6_3/mmc (194)", "method": "Plane-wave PAW DFT in our DFT code, on a perfect, fully ordered crystal, which may really be disordered, or stable only at another pressure or temperature. The main method, r²SCAN, relaxed it at 0 K within its space group, and searched its primitive cell for a lower electronic or magnetic state. Its Fermi surface is in r²SCAN, PBEsol, LAK (the meta-GGA of Lebeda, Aschebrock and Kümmel) and HSE06, all from that structure and any moments, with no further search. Spin–orbit coupling is left out unless it's named. The interpolated bands were cut into sheets at a row of energies, for a thermal mean at 295 K, and Chambers's formula was summed over the electrons' semiclassical orbits on them, without magnetic breakdown. Except in any section on phonons, the scattering isn't calculated. Every state is assumed to have either the same mean free path λ or the same relaxation time, whose size then cancels from the weak-field Hall coefficient. In PBEsol the sheets are the program's coarser ones, since the run with the usual ones failed. The Hall tensors for assumed scattering in PBEsol, at 295 K, and any bands' parts of them, come instead from further runs, in which our own code summed the weak-field limit of Chambers's formula over the sheets' triangles, with no orbits. Those sheets were cut at the usual accuracy, though in PBEsol without the program's optional refinement.", "definitions": "The Hall tensor R is that of E = (R B) × J, and is negative for electrons. Its mean is a third of its trace. The Hall density is 1/|eR|, from that mean, and counts the carriers only for a single round pocket. ρλ is the resistivity times an equal path, and its mean is that of the mean conductivity. The Hall mobility is the size of the mean R over the mean resistivity, so in an anisotropic metal it mixes directions. It's left out where the anisotropy is extreme, or puts it above the mobility for every choice of axes. The ballistic conductance is per area of the named plane. x lies along a, y in the plane of a and b, and z at right angles to both.", "tests": "Our tests, as shares of a Hall tensor's largest component (or of 0.5e-10 m³/C, if that is more), for assumed scattering: in the main method, finer meshes and sheets moved about 4,000 metals' tensors at 0 K by a median 0.3%, about one in 100 by over 10%, and the worst by 56%. Our own sum over the triangles stands in for the orbits where the usual sheets failed, where ρλ differs over tenfold between directions, or where the tensors at 0 and 295 K lie very far apart. In PBEsol, VASP with BoltzTraP2 repeated 131 cells of up to 8 atoms within a median 2.5% for equal paths and 5% for equal times, though a tenth were over about 20% off, and the worst 73%. The finer settings moved the mean transverse magnetoresistance at 100 T nm by a median 0.3% of itself and up to 20%, where it's over 0.001%. HSE06's k-mesh is twice as coarse as the others', and neither it nor the phonons' meshes were tested.", "lab_check": "Our Hall coefficients missed their lab check, which was fixed beforehand for equal paths. In 16 nonmagnetic elements at room temperature, the main method's differed from the measured ones by a median 59%, and had the wrong sign in 5 of the 14 that aren't near zero. For equal times they differed by 41%, with one of those signs wrong and another value near zero, and with the phonons' own scattering by 24% (in 15), with none wrong. Most of the measurements were taken at second hand, and one doubtful one was left out.", "series": ["Elemental metals: Hall coefficients"], "doubts": ["Some of these results are doubtful; see the notes after them."], "with_the_phonons'_scattering": {"method": "The linearised Boltzmann equation was solved at 295 K, at each functional's own 0 K lattice and without spin–orbit coupling, with harmonic phonons and their couplings from density-functional perturbation theory. It leaves out thermal expansion, anharmonicity, defects and all other scattering. The mean free path is ρλ over the resistivity, averaged over three axes.", "by_method": {"r²SCAN": {"Hall_coefficient_1e-10_m3_C": {"field along a": 0.063, "field along c": 2.9, "mean": 1.01}, "resistivity_uohm_cm": {"along a": 6.59, "along c": 8.41, "mean": 7.1}, "mean_free_path_nm": 13.7, "Hall_mobility_cm2_V_s": 14.0, "cell_lengths_A": [2.608, 2.608, 4.907]}, "PBEsol": {"Hall_coefficient_1e-10_m3_C": {"field along a": 0.169, "field along c": 1.19, "mean": 0.509}, "resistivity_uohm_cm": {"along a": 5.21, "along c": 5.88, "mean": 5.41}, "mean_free_path_nm": 17.4, "Hall_mobility_cm2_V_s": 9.4, "cell_lengths_A": [2.61, 2.61, 4.797]}, "RPBE": {"Hall_coefficient_1e-10_m3_C": {"field along a": -0.04, "field along c": 1.31, "mean": 0.409}, "resistivity_uohm_cm": {"along a": 7.32, "along c": 10.3, "mean": 8.1}, "mean_free_path_nm": 11.9, "Hall_mobility_cm2_V_s": 5.1, "cell_lengths_A": [2.675, 2.675, 5.168]}}, "the_resistivity's_lab_check": "This method passed its lab check on elemental metals. At room temperature the main method differed from the measured phonon-limited resistivities of 7 nonmagnetic cubic metals by 8% on average (6 too low), and gave no value for one hexagonal one. In the one magnet, whose scattering by spins it leaves out, it was 55% too low. It differed from less certain values for Ru by 13% on average (all too low)."}, "Hall_coefficient_at_295_K_for_assumed_scattering_1e-10_m3_C": {"r²SCAN": {"equal_mean_free_paths": {"field along a": 0.509, "field along c": 3.5, "mean": 1.5}, "equal_relaxation_times": {"field along a": -0.534, "field along c": 2.07, "mean": 0.334}}, "PBEsol": {"equal_mean_free_paths": {"field along a": 0.632, "field along c": 3.12, "mean": 1.46}, "equal_relaxation_times": {"field along a": -0.473, "field along c": 1.67, "mean": 0.242}}, "LAK": {"equal_mean_free_paths": {"field along a": 0.403, "field along c": 3.95, "mean": 1.59}, "equal_relaxation_times": {"field along a": -0.603, "field along c": 2.56, "mean": 0.451}}, "HSE06": {"equal_mean_free_paths": {"field along a": 0.58, "field along c": 3.55, "mean": 1.57}, "equal_relaxation_times": {"field along a": -0.528, "field along c": 2.13, "mean": 0.358}}}, "its_mean_for_equal_paths": {"sign": "All 4 methods with a value have it positive, though they share that assumption.", "range_across_methods_1e-10_m3_C": 0.13, "as_percent_of_their_mean_size": 8.5}, "from_that_mean": {"r²SCAN": {"sign": "as of holes", "Hall_density_1e22_per_cm3": 4.15, "Hall_density_per_atom": 0.599, "Hall_mobility_for_each_nm_of_path_cm2_V_s": 1.59}, "PBEsol": {"sign": "as of holes", "Hall_density_1e22_per_cm3": 4.27, "Hall_density_per_atom": 0.617, "Hall_mobility_for_each_nm_of_path_cm2_V_s": 1.59}, "LAK": {"sign": "as of holes", "Hall_density_1e22_per_cm3": 3.93, "Hall_density_per_atom": 0.568, "Hall_mobility_for_each_nm_of_path_cm2_V_s": 1.62}, "HSE06": {"sign": "as of holes", "Hall_density_1e22_per_cm3": 3.97, "Hall_density_per_atom": 0.574, "Hall_mobility_for_each_nm_of_path_cm2_V_s": 1.66}}, "by_band_in_r²SCAN_for_equal_paths": {"about": "The bands near the Fermi level, upwards in energy, but for those with next to no part. Two that a screw axis sticks together on a face of the zone count as one.", "bands": [{"percent_of_the_conductivity": 64.9, "part_of_the_mean_Hall_coefficient_1e-10_m3_C": 2.26}, {"percent_of_the_conductivity": 35.1, "part_of_the_mean_Hall_coefficient_1e-10_m3_C": -0.752}]}, "magnetoresistance": {"about": "The rise of the resistivity in a field, in % and to no finer than 0.001, for equal paths. It depends only on the field times the path. A mean is over fields and currents along x, y and z. These values have no lab check.", "transverse_mean": {"r²SCAN": {"100 T nm": 1.6, "1000 T nm": 33.0}, "PBEsol": {"100 T nm": 1.7, "1000 T nm": 33.0}, "LAK": {"100 T nm": 1.3, "1000 T nm": 31.0}, "HSE06": {"100 T nm": 1.5, "1000 T nm": 33.0}}, "longitudinal_mean": {"r²SCAN": {"100 T nm": 0.38, "1000 T nm": 11.0}, "PBEsol": {"100 T nm": 0.46, "1000 T nm": 12.0}, "LAK": {"100 T nm": 0.3, "1000 T nm": 10.0}, "HSE06": {"100 T nm": 0.36, "1000 T nm": 11.0}}, "in_r²SCAN_at_100_T_nm": {"field along x": {"current along x": 0.46, "current along y": 0.85, "current along z": 0.58}, "field along y": {"current along x": 0.86, "current along y": 0.42, "current along z": 0.58}, "field along z": {"current along x": 3.2, "current along y": 3.2, "current along z": 0.25}}}, "Fermi_surface": {"r²SCAN": {"rho_lambda_1e-16_ohm_m2": {"along a": 10.4, "along c": 7.98, "mean": 9.44}, "mean_speed_1e5_m_s": 16.4, "ballistic_conductance_1e15_S_m2": {"(0001)": 0.836, "(10-10)": 0.71, "(11-20)": 0.758, "(10-11)": 0.767}}, "PBEsol": {"rho_lambda_1e-16_ohm_m2": {"along a": 9.99, "along c": 7.88, "mean": 9.17}, "mean_speed_1e5_m_s": 15.8, "ballistic_conductance_1e15_S_m2": {"(0001)": 0.852, "(10-10)": 0.735, "(11-20)": 0.787, "(10-11)": 0.792}}, "LAK": {"rho_lambda_1e-16_ohm_m2": {"along a": 10.9, "along c": 8.12, "mean": 9.79}, "mean_speed_1e5_m_s": 16.1, "ballistic_conductance_1e15_S_m2": {"(0001)": 0.818, "(10-10)": 0.68, "(11-20)": 0.724, "(10-11)": 0.737}}, "HSE06": {"rho_lambda_1e-16_ohm_m2": {"along a": 10.5, "along c": 7.83, "mean": 9.45}, "mean_speed_1e5_m_s": 17.7, "ballistic_conductance_1e15_S_m2": {"(0001)": 0.847, "(10-10)": 0.704, "(11-20)": 0.751, "(10-11)": 0.763}}}, "at_0_K": {"Hall_coefficient_1e-10_m3_C": {"r²SCAN": {"equal_mean_free_paths": {"field along a": 0.489, "field along c": 3.52, "mean": 1.5}, "equal_relaxation_times": {"field along a": -0.535, "field along c": 2.07, "mean": 0.334}}}, "largest_change_of_a_component_with_finer_meshes_and_sheets_in_r²SCAN": {"equal_mean_free_paths": {"1e-10_m3_C": 0.002, "percent_of_the_largest_component": 0.1}, "equal_relaxation_times": {"1e-10_m3_C": 0.003, "percent_of_the_largest_component": 0.2}}}, "copper_calculated_likewise": {"Hall_coefficient_at_295_K_1e-10_m3_C": {"with_the_phonons'_scattering": {"r²SCAN": -0.399, "PBEsol": -0.389, "RPBE": -0.477}, "equal_mean_free_paths": {"r²SCAN": -0.357, "PBEsol": -0.358, "LAK": -0.35, "HSE06": -0.375}, "equal_relaxation_times": {"r²SCAN": -0.452, "PBEsol": -0.453, "LAK": -0.444, "HSE06": -0.472}}, "transverse_magnetoresistance_at_100_T_nm_percent": {"r²SCAN": 0.027, "PBEsol": 0.027, "LAK": 0.027, "HSE06": 0.028}}, "structure_in_r²SCAN": {"conventional_cell": {"lengths_A": [2.6079, 2.6079, 4.9065], "angles_deg": [90.0, 90.0, 120.0]}, "primitive_vectors_A": [[2.6079, 0.0, 0.0], [-1.304, 2.2585, 0.0], [0.0, 0.0, 4.9065]], "fractional_sites": [["Zn", 0.3333, 0.6667, 0.25], ["Zn", 0.6667, 0.3333, 0.75]]}, "notes_on_the_results": {"doubts": ["For a field along at least one axis, the Hall coefficient's sign depends on the scattering."]}, "run_times": ["r²SCAN relaxation of the crystal, with a search for lower electronic states, in our DFT code (2 atoms): 45 s on 32 vCPUs (Intel Xeon).", "r²SCAN Fermi sheets at 295 K, with their orbits in a magnetic field, in our DFT code (2 atoms): 134 s on 16 vCPUs (AMD EPYC).", "r²SCAN Fermi sheets at 0 K, with their orbits in a magnetic field, in our DFT code, 2 runs (2 atoms): 7 to 71 s each on 16 vCPUs (AMD EPYC 9R45, Intel Xeon).", "PBEsol Fermi sheets at 295 K, with their orbits in a magnetic field, in our DFT code, in which at least one calculation stopped for want of memory: 20 s on 16 vCPUs (AMD EPYC).", "PBEsol Fermi sheets at 295 K, with their orbits in a magnetic field, in our DFT code (2 atoms): 81 s on 16 vCPUs (AMD EPYC 9755).", "LAK Fermi sheets at 295 K, with their orbits in a magnetic field, in our DFT code (2 atoms): 100 s on 16 vCPUs (Intel Xeon).", "HSE06 Fermi sheets at 295 K, with their orbits in a magnetic field, in our DFT code (2 atoms): 173 s on 16 vCPUs (Intel Xeon).", "r²SCAN phonons and their Hall coefficient, in our DFT code (2 atoms): 364 s on 32 vCPUs (Intel Xeon).", "PBEsol relaxation of the crystal, with a search for lower electronic states, in our DFT code (2 atoms): 21 s on 32 vCPUs (Intel Xeon).", "PBEsol phonons and their Hall coefficient, in our DFT code (2 atoms): 527 s on 32 vCPUs (Intel Xeon).", "RPBE relaxation of the crystal, with a search for lower electronic states, in our DFT code (2 atoms): 18 s on 32 vCPUs (Intel Xeon).", "RPBE phonons and their Hall coefficient, in our DFT code (2 atoms): 141 s on 32 vCPUs (AMD EPYC).", "PBEsol Fermi sheets at 295 K, for the sum over their triangles, in our DFT code (2 atoms): 53 s on 16 vCPUs (Intel Xeon)."]}